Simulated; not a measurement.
{"formula": "HgZnS2", "space_group": "Cm", "property": "point defect", "of": {"defect": "S on Zn's site", "site": ["Zn", "2a", 0.4916, 0, 0.4785]}, "method": {"name": "DD-RSH-CAM supercell at one k-point, with the atoms held where r²SCAN left them after a search in PBEsol, and corrected for its size", "program": "VASP 6.6.1, with our DFT code for the band gap and the permittivities, and pydefect 0.10.1 for the correction"}, "notes": ["Only the nearest neighbours are listed, so longer bonds may be left out."], "caution": "Some of these results are doubtful; see the notes after them.", "structure": {"cell": {"a": 13.21, "b": 3.96, "c": 6.98, "beta": 99.4}, "sites": [["Hg", "2a", 0, 0, 0], ["Hg", "2a", 0.2428, 0, 0.7271], ["Zn", "2a", 0.4916, 0, 0.4785], ["Zn", "2a", 0.7483, 0, 0.2392], ["S", "2a", 0.1968, 0, 0.0686], ["S", "2a", 0.4386, 0, 0.7799], ["S", "2a", 0.6703, 0, 0.5165], ["S", "2a", 0.9279, 0, 0.317]], "relaxed_in": "r²SCAN", "starting_structure": "a calculated one from the Alexandria database"}, "values": {"host_band_gap_eV": 1.91, "stable_charges": null, "transition_levels": [{"charges": "+4/+3", "above_valence_band_eV": 0.36, "below_conduction_band_eV": 1.55}, {"charges": "+3/+1", "above_valence_band_eV": null, "below_conduction_band_eV": null}, {"charges": "+1/0", "above_valence_band_eV": 0.83, "below_conduction_band_eV": 1.08}]}, "ground_state": {"method": "r²SCAN", "program": "our DFT code", "energy_above_hull_meV_per_atom": 29, "magnetic_order": "none"}, "notes_on_the_results": {"notes": ["Charges from +4 to 0 were calculated, in a supercell of 48 atoms whose images lie 10.6 Å apart. There, at one mean-value k-point, away from Γ, VASP relaxed 21 defect structures with PBEsol, and then, with r²SCAN, the best at each charge that the defect held. A relaxation stops, often at its first step in the second functional, once it is predicted to gain under 4 meV more in the first or 8 meV in the second, and that gain is counted. One that runs out of steps may have up to 50 meV left. The size correction (after Kumagai and Oba) uses a static permittivity of 12.5 to 16.0 by axis. Of two sites it is on the one that is lowest at a charge of +4, by 0.05 eV in PBEsol. Its other charges were started only there, and on another site its levels may differ.", "VASP then ran DD-RSH-CAM on five of the defect's structures and on the perfect cell, with the atoms held. Those are the states that were stable in r²SCAN or might become so, and the hybrid hasn't tested any other charge. The valence-band top is the perfect cell's highest level, moved by r²SCAN's step from its k-point to the true top, and the gap of 1.9 eV is DD-RSH-CAM's by our DFT code. These values leave out spin–orbit coupling, which hardly changes the ground state's gap. DD-RSH-CAM's share of exact exchange falls from 100% at short range to 14% at long range, which is the inverse of the crystal's electronic permittivity, and is half way between at 0.4 Å.", "At a charge of +2 it was run only without spin, between two states that have spin. So a lower state there may have been missed, and the level that skips it isn't settled.", "As the Fermi level rises through the gap, the defect's charge seems to go from +4 to +3, then +1, then 0. (+4/+3) lies 0.36 eV above the valence-band top and 1.55 eV below the conduction-band bottom. (+3/+1) isn't settled, and came out 0.58 eV above the valence-band top and 1.32 eV below the conduction-band bottom. It takes more than one electron at once (negative U), and there the charge +2 lies 0.11 eV higher. (+1/0) lies 0.83 eV above the valence-band top and 1.08 eV below the conduction-band bottom. No negative state was found to be stable in the gap.", "Counting from the valence-band top, the study from r²SCAN's energies, in HSE06's gap of 1.5 eV, has (+3/+2) at 0.13 eV; (+2/+1) at 0.32 eV; (+1/0) at 0.65 eV. That puts (+3/+2) 1.39 eV, (+2/+1) 1.20 eV and (+1/0) 0.87 eV below HSE06's conduction-band bottom.", "At a charge of +4, it has 3 S at 2.05 to 2.10 Å, where Zn had 4 S at 2.32 to 2.36 Å (of which 1 S is now 3.34 Å away), and lies 0.9 Å off the site, and one S atom has moved 1.7 Å off its site, and two S have formed a bond of 2.03 Å. At a charge of +3, with one unpaired electron and 75% of the atoms' spin on two S, it has 2 S at 1.97 to 2.09 Å, where Zn had 4 S at 2.32 to 2.36 Å (of which 2 S are now 2.79 to 3.41 Å away), and lies 0.9 Å off the site, and one S atom has moved 1.9 Å off its site, and two S have formed a bond of 2.09 Å. At a charge of +1, with one unpaired electron and 64% of the atoms' spin on two S, it has 2 S at 2.06 Å, where Zn had 4 S at 2.32 to 2.36 Å (of which 2 S are now 2.91 to 2.99 Å away), and lies 0.7 Å off the site. At a charge of 0, it has 2 S at 2.11 Å, where Zn had 4 S at 2.32 to 2.36 Å (of which 2 S are now 2.84 to 3.29 Å away), and lies 0.9 Å off the site.", "At a charge of +2, DD-RSH-CAM leaves a force of 1.0 eV/Å, net of any in the perfect cell, on an atom of a localised state that misses being stable by 0.11 eV, so that state might gain up to some tenths of an eV by relaxing.", "No run was made at a negative charge, since the search stops where PBEsol shows no level of the defect's own for more electrons, so such a state isn't ruled out.", "The remaining notes are on the crystal's structure and ground state.", "Without spin–orbit coupling, a narrow gap in r²SCAN of a compound of Sb, Te, Hg or Tl can be too wide as well as too narrow."], "on_the_method": {"known_error": "This sort of defect wasn't checked systematically, but donors' levels deeper than 0.1 eV were 0.4 eV from measured ones on average, and anion vacancies' 0.2 eV."}}, "run_times": {"this_property": ["Our DFT code, r²SCAN DFPT permittivity and Born charges with their ground state (8 atoms, 128 k-points, further k-points of its own for the field's response): 41 s on 16 vCPUs (AMD EPYC).", "Our DFT code, RPA@r²SCAN dielectric matrix at one q-point with its ground state (8 atoms, 4 k-points, 751 empty bands, 150 eV screening cutoff): 14 s on 16 vCPUs (Intel Xeon).", "Our DFT code, DD-RSH-CAM single point (8 atoms, 80 k-points): 67 s on 16 vCPUs (Intel Xeon).", "Our DFT code, r²SCAN single point (8 atoms, 60 k-points): 12 s on 4 vCPUs (Intel Xeon).", "Our DFT code, HSE06 single point (8 atoms, 80 k-points): 56 s on 16 vCPUs (Intel Xeon).", "Our DFT code, r²SCAN single point with band energies (8 atoms, 135 k-points, bands at 4 k-points): 21 s on 4 vCPUs (Intel Xeon).", "Our DFT code, r²SCAN DFPT Γ-point phonons, permittivity and Born charges with their ground state (8 atoms, 128 k-points, further k-points of its own for the field's response): 67 s on 16 vCPUs (AMD EPYC).", "pydefect, finite-size charge corrections, 24 runs: 2 to 3 s each on 4 vCPUs, summing to 58 s.", "Its runs, timed or not, include those on the perfect crystal, and the semilocal search for the defect's structures."]}}